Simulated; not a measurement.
{"formula": "TiAuZn6", "space_group": "P4/mmm", "property": "relaxed structure and formation energy", "method": {"name": "r²SCAN", "program": "dft", "known_error": "On alloys and other crystals with few anions or none in our tests, it missed measured formation enthalpies by 0.05 eV per atom and volumes by 1.5% on average. Its competing phases and elements may have used any of our builds. Put on one zero, their energies agreed within 0.13 meV per atom in nine of ten, but about one magnetic run in fifty ended in another state."}, "notes": ["A learned potential took the relaxation's first steps, and DFT finished it. No distortion of lower symmetry was looked for, except any that an order of spins or orbitals brings, so the crystal may be unstable against one.", "The values with spin–orbit coupling rest on a further run, with no atom moved. All the others leave it out.", "The hull is built from a list of measured and predicted phases of these elements, in the same method. Most of those were relaxed by a learned potential and then loosely by DFT, which in a few left the potential's cell as it was.", "In our tests the cohesive energies of 22 transition metals missed by 0.4 eV per atom on average, and a compound carries its elements' errors in proportion.", "The states at the Fermi level are averaged over about 0.1 eV.", "A label such as Zn1 counts that element's sites, in the structure's order.", "The formation energy is relative to ω-Ti (lower in r²SCAN than its usual form), fcc Au and hcp Zn.", "Our list of phases has no other structure of this formula, so none was compared."], "caution": "Some of these results are doubtful; see the notes after them.", "values": {"formation_energy_eV_per_atom": -0.176, "energy_above_hull_meV_per_atom": 27, "cohesive_energy_eV_per_atom": 2.29, "band_gap_eV": 0.0, "states_at_fermi_level_per_eV_per_atom": 0.32, "unenhanced_sommerfeld_coefficient_mJ_per_K2_per_mol_of_atoms": 0.75, "density_g_per_cm3": 9.01, "volume_Å3_per_atom": 14.68, "magnetic_order": "none", "list_of_orders": [{"order": "parallel spins (0.2 μB on Ti)", "energy_meV_per_magnetic_atom": -1.9}, {"order": "no moments", "energy_meV_per_magnetic_atom": 0}], "formation_energy_with_spin_orbit_eV_per_atom": -0.183, "band_gap_with_spin_orbit_eV": 0.0, "states_at_fermi_level_with_spin_orbit_per_eV_per_atom": 0.32, "dimensions_of_bonding": 3, "is_polar": false, "nearest_neighbours_Å": {"Au–Zn": 2.7, "Ti–Zn": 2.7, "Zn–Zn": 2.7}, "neighbours": {"Ti": "12 Zn (8 at 2.70 and 4 at 2.88 Å) [cuboctahedron]", "Au": "12 Zn (8 at 2.70 and 4 at 2.88 Å) [cuboctahedron]", "Zn1": "8 Zn at 2.70 Å and 4 Ti at 2.88 Å [cuboctahedron]", "Zn2": "8 Zn at 2.70 Å and 4 Au at 2.88 Å [cuboctahedron]", "Zn3": "2 Ti at 2.70 Å, 8 Zn (4 at 2.70 and 4 at 2.88 Å) and 2 Au at 2.70 Å [cuboctahedron]"}, "shortest_distances_of_other_pairs_Å": {"Ti–Au": 3.53}, "lowest_mixture_of_other_formulas": [{"formula": "AuZn3", "space_group": "Pm-3n", "share_of_atoms": 0.5, "formation_energy_eV_per_atom": -0.18, "structure_is_from": "the Materials Project"}, {"formula": "TiZn2", "space_group": "P6_3/mmc", "share_of_atoms": 0.31, "formation_energy_eV_per_atom": -0.29, "structure_is_from": "the Materials Project"}, {"formula": "Ti5Zn39", "space_group": "C2/m", "share_of_atoms": 0.19, "formation_energy_eV_per_atom": -0.119, "structure_is_by_analogy": true}], "energy_above_that_mixture_meV_per_atom": 27}, "structure": {"cell": {"a": 4.077, "c": 7.065}, "sites": [["Ti", "1a", 0, 0, 0], ["Au", "1b", 0, 0, 0.5], ["Zn", "1c", 0.5, 0.5, 0], ["Zn", "1d", 0.5, 0.5, 0.5], ["Zn", "4i", 0, 0.5, 0.2497]], "relaxed_in": "r²SCAN", "before_relaxation": {"source": "a calculated one from the Alexandria database", "space_group": "P4/mmm", "cell": {"a": 4.118, "c": 7.203}, "sites": [["Ti", "1a", 0, 0, 0], ["Au", "1b", 0, 0, 0.5], ["Zn", "1c", 0.5, 0.5, 0], ["Zn", "1d", 0.5, 0.5, 0.5], ["Zn", "4i", 0, 0.5, 0.2481]]}}, "notes_on_the_results": {"notes": ["This is the lowest state found from nine collinear starts. The list's distances and energies, per Ti, are from rougher runs with fewer k-points, on the structure relaxed from parallel spins. With the two compared states relaxed and with the full k-points, the lowest of them loses its moments."]}, "run_times": {"relaxation_and_ground_state": ["The learned potential PET-MAD, first guess at the structure, which DFT may not use (8 atoms): 12 s on 4 vCPUs (AMD EPYC).", "r²SCAN single point, 12 runs: from 5 s (8 atoms, 288 k-points, light settings) to 44 s (8 atoms, 720 k-points, spin-polarised) on 4 vCPUs, summing to 3.6 min.", "r²SCAN single point, 3 runs (spin-polarised, light settings): from 11 s to 21 s (both of those: 16 atoms, 144 k-points) on 16 vCPUs, summing to 50 s.", "r²SCAN relaxation, 2 runs (8 atoms, 405 k-points, spin-polarised, 6 steps): 12 to 14 s each on 16 vCPUs (AMD EPYC).", "r²SCAN single point with band energies (8 atoms, 384 k-points, bands at 175 k-points): 19 s on 4 vCPUs (AMD EPYC).", "r²SCAN single point with density of states (8 atoms, 144 k-points, 1,152-point k-mesh for the density of states): 15 s on 4 vCPUs (Intel Xeon).", "r²SCAN+SOC single point with density of states (8 atoms, 144 k-points, 1,152-point k-mesh for the density of states): 13 s on 16 vCPUs (AMD EPYC).", "Together these used 41 vCPU-minutes."]}}